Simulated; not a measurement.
{"formula": "YCo2As2", "space_group": "P4/nmm", "property": "orbital make-up of the electronic states", "method": {"name": "r²SCAN, with Löwdin's projections of the states", "program": "our DFT code", "known_error": "In our tests on 61 crystals, our DFT code and VASP agreed within 0.05 eV on a centre and 1 point on a share nine times in ten, but another choice of orbitals often changes a share by 10 to 60% of itself, and typically moves a centre by 0.1 eV, or by 0.3 for an early metal's d and 0.7 for a metal's p."}, "notes": ["Our DFT code projects the states on free atoms' orbitals, made orthogonal by Löwdin's method, and our own script averages over energy, so counts and shares are approximate.", "A shell's centre is the mean energy of the middle 80% of its filled states, over all its element's atoms, and its marks are the means around their 10% and 90% points. Its count includes its share of the bonds, so a formally empty shell has one too.", "Energies are from the Fermi level, and states are counted down to −12 eV, or −17 for Y 4d, As 4s and As 4p. A shell may have gaps between its marks, so its centre is a mean and needn't be a level. Weight in a distant band can pull a mark far out, and the centre too.", "Densities of states are of both spins, and are converged to about 5%, except beside narrow peaks and in dips. Those at the Fermi level are averaged over about 0.1 eV, so beside a steep edge they take in its tail.", "The rest of the states lies in shells that aren't named, such as most elements' outer s, or in no orbital, as between the atoms. Most metals' empty p shells aren't projected on, so their neighbours' counts and shares take in part of that weight.", "The d shell of Y is wide enough to take in part of the neighbours' states, so its weight in the filled states and at the Fermi level can be too high.", "The remaining notes are on the crystal's structure and ground state.", "r²SCAN puts the magnetic metals Cr, Fe and Co too low in energy beside many of their compounds, so one that has been made can seem unstable, most of all where that element is among its competing phases.", "r²SCAN can give a metal moments that are too large, or that the real one lacks, and can choose the wrong order."], "caution": "The crystal's structure or ground state is in some doubt; see the notes after the results.", "values": {"filled_shells": {"Y 4d": {"electrons_per_atom": 2.2, "centre_eV": null, "lower_mark_eV": null, "upper_mark_eV": -0.5}, "Co 3d": {"electrons_per_atom": 8.0, "centre_eV": -1.81, "lower_mark_eV": -4.1, "upper_mark_eV": -0.6}, "As 4s": {"electrons_per_atom": 1.5, "centre_eV": -12.15, "lower_mark_eV": -13.7, "upper_mark_eV": -7.9}, "As 4p": {"electrons_per_atom": 3.7, "centre_eV": -4.54, "lower_mark_eV": -6.7, "upper_mark_eV": -1.8}}, "states_at_the_fermi_level_per_eV_per_atom": 0.46, "mean_states_per_eV_per_atom_in_ranges_from_the_fermi_level": {"−1.5 to 0 eV": 1.05, "−0.3 to 0 eV": 0.53, "0 to 0.3 eV": 0.46, "0 to 1.5 eV": 0.42}, "shares_at_the_fermi_level_percent": {"Co 3d": 55, "Y 4d": 19, "As 4p": 17, "As 4s": 2, "the rest": 6}, "states_at_the_fermi_level_per_eV_per_atom_of_its_element": {"Y 4d": 0.44, "Co 3d": 0.64, "As 4s": 0.024, "As 4p": 0.2}}, "structure": {"origin_choice": 2, "cell": {"a": 4.093, "c": 9.243}, "sites": [["Y", "2c", 0.25, 0.25, 0.2519], ["Co", "2a", 0.75, 0.25, 0], ["Co", "2c", 0.25, 0.25, 0.6144], ["As", "2b", 0.75, 0.25, 0.5], ["As", "2c", 0.25, 0.25, 0.8667]], "relaxed_in": "r²SCAN", "starting_structure": "a calculated one from the Alexandria database"}, "ground_state": {"method": "r²SCAN", "program": "our DFT code", "energy_above_hull_meV_per_atom": 116, "magnetic_order": "ferromagnetic", "kind_of_order_is_decided_in_this_method": false}, "repeats": [{"of": "the analysis of the shells", "report": ["Where the record gives no value, any figure that this repeat has for it isn't a value either.", "Our own script projected VASP's r²SCAN states of our DFT code's structure on free atoms' orbitals, made orthogonal by Löwdin's method, so counts and shares are approximate.", "Filled states per atom, of the shells that this analysis covers, with their centre, and in brackets their mean energies around the 10% and the 90% mark: Y 4d, 2.2 electrons at −3.04 eV (−9.63 to −0.49); Co 3d, 8.0 electrons at −1.81 eV (−4.13 to −0.64); As 4s, 1.6 electrons at −12.17 eV (−13.70 to −8.13); As 4p, 3.7 electrons at −4.54 eV (−6.66 to −1.79).", "Energies are from the Fermi level, and states are counted down to −12 eV, or −17 for Y 4d, As 4s and As 4p. A shell may have gaps between its marks, and a little weight in a distant band can pull either one far out. The d shell of Y is wide enough to take in part of its neighbours' states, so its count can be too high."]}, {"of": "the analysis of the Fermi level", "report": ["Where the record gives no value, any figure that this repeat has for it isn't a value either.", "Our own script projected VASP's r²SCAN states of our DFT code's structure on free atoms' orbitals, made orthogonal by Löwdin's method, so counts and shares are approximate.", "States at the Fermi level, per eV and per atom of each element: Y 4d 0.450, Co 3d 0.649, As 4s 0.024 and As 4p 0.203. So the states there are 19% Y 4d, 55% Co 3d, 2% As 4s, 17% As 4p and 6% in other orbitals. The d shell of Y is wide enough to take in part of its neighbours' states, so its share can be too high.", "All the states, of both spins, per eV and atom: 0.470 at the Fermi level. Below it they average 0.527 over 0.3 eV and 1.055 over 1.5 eV, and above it 0.460 and 0.423.", "Within 1.5 eV of the Fermi level, and averaged over about 0.1 eV, that density is highest (1.60) at −1.00 eV, and stays above half of that from −2.18 to −0.53 eV, which reaches beyond those 1.5 eV. It is lowest (0.20) at +0.95 eV."]}], "notes_on_the_results": {"notes": ["Part of Y 4d lies far down, among the s bands, which pull its lower mark down to −9.8 eV, and can pull its centre too, which comes out at −3.08 eV, so neither is given as a value.", "Within 1.5 eV of the Fermi level the density of states, per eV and atom and averaged over about 0.1 eV, is highest (1.62) at −1.00 eV. It stays above half of that from −2.18 to −0.53 eV, which reaches beyond those 1.5 eV. Within 1.5 eV of the Fermi level it is lowest (0.20) at +0.95 eV.", "The remaining notes are on the crystal's structure and ground state.", "Another structure of this formula, one built by analogy with a form of CeCo₂As₂, in space group I4/mmm, lies 13 meV per atom below the crystal.", "The magnetic order is undecided, since the lowest states are too close to rank with confidence."]}, "run_times": {"this_property": ["Our DFT code, r²SCAN single point with density of states (10 atoms, 324 k-points, 1,792-point k-mesh for the density of states, spin-polarised): 27 s on 16 vCPUs (AMD EPYC)."]}}